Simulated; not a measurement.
{"formula": "Hf3N4", "space_group": "R-3m", "property": "dielectric response", "method": {"name": "r²SCAN perturbation theory, at 0 K", "program": "dft", "known_error": "In our tests against measurements, in r²SCAN, electronic permittivities over 5, in transition metals' compounds, were typically 16% too high (12 crystals), and static ones over 40 were from 6 to 130% too high, the largest worst (8, mostly measured at room temperature)."}, "notes": ["In our tests on crystals that have gaps under 1.5 eV and no Pb or Bi, the electronic permittivity was up to 40% off.", "The indices and the reflectance, at normal incidence, hold well below the gap and above the vibrations, and the polarisability is by Clausius and Mossotti's relation. A single permittivity is a mean over directions, and the single index and the reflectance follow from the mean electronic permittivity. The principal indices are listed lowest first, and the birefringence is their spread.", "Tensors have x along a and y in the plane of a and b, and a Born tensor is that of the atom at its site's listed position, with a row for each direction of the field. An element's sites are numbered in the structure's order.", "The listed frequencies are harmonic, at Γ and transverse, with each degenerate set given once. Stability away from Γ wasn't calculated.", "The values leave out spin–orbit coupling.", "The remaining notes are on the crystal's structure and ground state.", "The gap in r²SCAN is typically 20 to 30% too narrow, by our tests."], "caution": "Some of these results are doubtful; see the notes after them.", "structure": {"cell": {"a": 3.395, "c": 25.241}, "sites": [["Hf", "3a", 0, 0, 0], ["Hf", "6c", 0, 0, 0.2219], ["N", "6c", 0, 0, 0.1322], ["N", "6c", 0, 0, 0.3781]], "relaxed_in": "r²SCAN", "starting_structure": "a calculated one from the Alexandria database"}, "values": {"static_permittivity": 62.1, "electronic_permittivity": 8.78, "ionic_permittivity": 53.3, "refractive_index": 2.96, "principal_refractive_indices": [2.823, 3.031, 3.031], "birefringence": 0.207, "reflectance_below_the_gap": 0.245, "electronic_polarisability_Å3_per_formula_unit": 14.5, "static_permittivity_tensor": [[74.9, 0, 0], [0, 74.9, 0], [0, 0, 36.6]], "electronic_permittivity_tensor": [[9.18, 0, 0], [0, 9.18, 0], [0, 0, 7.97]], "born_charges_e": [{"site": "Hf1", "mean": 5.74, "tensor": [[6.24, 0, 0], [0, 6.24, 0], [0, 0, 4.74]]}, {"site": "Hf2", "mean": 4.86, "tensor": [[5.15, 0, 0], [0, 5.15, 0], [0, 0, 4.28]]}, {"site": "N1", "mean": -3.7, "tensor": [[-3.98, 0, 0], [0, -3.98, 0], [0, 0, -3.15]]}, {"site": "N2", "mean": -4.03, "tensor": [[-4.3, 0, 0], [0, -4.3, 0], [0, 0, -3.5]]}], "infrared_active_frequencies_cm-1": [58, 159, 199, 267, 610, 646], "permittivity_that_each_adds": [8.2, 0.0, 33.8, 9.54, 0.01, 1.78], "other_optical_frequencies_cm-1": [111, 171, 435, 585, 619, 722], "highest_polar_longitudinal_frequency_cm-1": 785}, "measured": ["Measured on Hf3N4 (amorphous): static permittivity 30 (film, grown by atomic layer deposition)."], "ground_state": {"method": "r²SCAN", "program": "dft", "energy_above_hull_meV_per_atom": 79, "magnetic_order": "none"}, "notes_on_the_results": {"notes": ["The k-mesh may be coarse for the vibrations. It wasn't refined further, since a small error in their forces would change the static permittivity by under 4%.", "Of the 53.3 that the ions add to the mean permittivity, 33.8 comes from the vibration at 199 cm⁻¹ (kinetic energy 94% N), 9.54 from that at 267 cm⁻¹ (90% N) and 8.20 from that at 58 cm⁻¹ (98% Hf). The polar vibrations' mean frequency, weighted by what each adds and taken over inverse squares, is 125 cm⁻¹.", "The lowest optical vibration's kinetic energy is 98% Hf, and the highest one's 97% N.", "The structure's symmetry forbids piezoelectricity.", "The remaining notes are on the crystal's structure and ground state.", "The crystal lies 79 meV per atom above another structure of this formula, one from OQMD in space group C2/m."]}, "run_times": {"this_property": ["r²SCAN DFPT Γ-point phonons, permittivity and Born charges with their ground state (7 atoms, 256 k-points, further k-points of its own for the field's response): 28 s on 16 vCPUs (Intel Xeon)."]}}